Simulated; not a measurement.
{"formula": "MgSe", "space_group": "P6_3mc", "property": "point defect", "of": {"defect": "Br on Se's site"}, "method": {"name": "r²SCAN+rVV10 supercell at one k-point, searched from several starting structures in PBEsol, corrected for its size, and set against HSE06's band edges", "program": "VASP 6.6.1, with our DFT code for the band edges and the permittivity, and pydefect 0.10.1 for the correction", "known_error": "Twenty donors' levels were 0.15 eV from measured ones on average, but the seven deeper than 0.1 eV were 0.4 off and the worst 1.4; formation energies were 0.5 eV off for Schottky and Frenkel pairs, nearly all in halides, and a like calculation of neutral oxygen vacancies was 0.8 eV off."}, "notes": ["Charges from +1 to −1 were calculated, in a supercell of 48 atoms whose images lie 10.8 Å apart. There, at one mean-value k-point, away from Γ, VASP relaxed nine defect structures with PBEsol, and then, with r²SCAN+rVV10, the best at each charge that the defect held. A relaxation stops, often at its first step in the second functional, once it is predicted to gain under 4 meV more in the first or 8 meV in the second, and that gain is counted. One that runs out of steps may have up to 50 meV left. The size correction (after Kumagai and Oba) uses a static permittivity of 6.5 to 7.0 by axis.", "A DX centre isn't ruled out, since the search has missed that deep state of charge −1 in other such donors. Only the nearest neighbours are listed, so longer bonds may be left out. HSE06 often makes so wide a gap too narrow, by a few tenths of an eV or, in the widest, by over 2 eV, so levels may lie further from one edge or both than is given, and one just inside the true gap may be missed. The edges' error also passes into the formation energies of charged states, and of those with a shallow or localised carrier.", "The remaining notes are on the crystal's structure and ground state.", "A real form can lie above another if it is made at high pressure or temperature. DFT can also misrank two forms, as r²SCAN puts rutile above anatase, and hcp Co above bcc.", "The gap in r²SCAN+rVV10 is typically 20 to 30% too narrow, by our tests."], "values": {"host_band_gap_eV": 3.69, "stable_charges": [1, 0], "transition_levels": [{"charges": "+1/0", "above_valence_band_eV": 3.62, "below_conduction_band_eV": 0.07, "kind": "shallow donor"}], "formation_energy_with_fermi_level_at_valence_band_top_eV": {"+1": -2.06, "0": 1.55, "-1": 5.9}, "formation_energy_with_fermi_level_in_mid_gap_eV": -0.22, "growth_for_these_energies": {"favours_the_defect": "most", "chemical_potentials_from_elements_at_0_K_eV": {"Br": -2.58, "Se": -2.91}, "in_equilibrium_with": ["elemental Mg", "solid Mg₂SeBr₂ from Alexandria"]}}, "structure": {"cell": {"a": 4.208, "c": 6.791}, "sites": [["Mg", "2b", "1/3", "2/3", 0], ["Se", "2b", "1/3", "2/3", 0.3787]], "relaxed_in": "r²SCAN+rVV10", "starting_structure": "a calculated one from the Materials Project"}, "ground_state": {"method": "r²SCAN+rVV10", "program": "our DFT code", "energy_above_hull_meV_per_atom": 19, "magnetic_order": "none"}, "notes_on_the_results": {"notes": ["Aligned by the mean electrostatic potential, HSE06's valence-band top lies 0.33 eV below r²SCAN+rVV10's, and its conduction-band bottom 0.03 eV above r²SCAN+rVV10's, whose gap is 3.32 eV with the supercell's settings. Unless it is said below, a deep level stays put while those edges move, so its depth changes by that edge's shift.", "The level (+1/0) is shallow: no deeper state of its electron was found by a search that began in PBEsol, and a hydrogen-like model with a calculated band mass of 0.22 free-electron masses binds it by roughly 0.067 eV. No negative state was found to be stable in the gap (though the crossing (+1/−1) lies only 0.29 eV inside the conduction band).", "At a charge of +1, it has 4 Mg at 2.72 to 3.00 Å, where Se had 4 Mg at 2.57 Å.", "At a charge of −1 it or the atoms near it can rearrange, but the best such structure that was found misses being stable by 0.66 eV where it comes nearest: it has 4 Mg at 2.58 to 2.92 Å, where Se had 4 Mg at 2.57 Å, and lies 1.0 Å off the site, and one Mg atom has moved 1.0 Å away from the defect's site.", "Br₂ is taken as no richer than at 1000 K and 1 bar, and all else is at 0 K. With the Fermi level less than 2.06 eV above the valence-band top its energy is below zero, so it would form until it had pushed the Fermi level back.", "The remaining notes are on the crystal's structure and ground state.", "The crystal lies 19 meV per atom above another structure of this formula, a measured one (COD 9008673) in space group Fm-3m."]}, "run_times": {"this_property": ["Our DFT code, r²SCAN single point, 2 runs (4 atoms): 3 s (144 k-points) and 4 s (486 k-points) on 4 vCPUs (AMD EPYC).", "Our DFT code, r²SCAN single point with band energies, 3 runs (4 atoms): from 2 s (144 k-points, bands at 3 k-points) to 5 s (144 k-points, bands at 64 k-points) on 4 vCPUs (AMD EPYC), summing to 10 s.", "Our DFT code, HSE06 single point with band energies (4 atoms, 75 k-points, bands at 1 k-point): 11 s on 16 vCPUs (Intel Xeon).", "Our DFT code, r²SCAN DFPT Γ-point phonons, permittivity and Born charges with their ground state (4 atoms, 144 k-points, 144-point k-mesh for the field's response in a reduced basis): 48 s on 4 vCPUs (AMD EPYC).", "pydefect, finite-size charge corrections, 8 runs: 2 s each on 4 vCPUs (Intel Xeon), summing to 16 s.", "Its runs, timed or not, include those on the perfect crystal, and any on an element, but not those behind its hull of competing phases."]}}